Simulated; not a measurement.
{"formula": "LaCrO3", "space_group": "Pnma", "property": "relaxed structure and formation energy", "method": {"name": "r²SCAN+U (U = 1 eV on Cr)", "program": "dft", "known_error": "On oxides and halides with a U in our tests, it missed measured formation enthalpies by 0.03 eV per atom and volumes by 1% on average. Its competing phases and elements may have used any of our builds. Put on one zero, their energies agreed within 0.13 meV per atom in nine of ten, but about one magnetic run in fifty ended in another state."}, "notes": ["A learned potential took the relaxation's first steps, and DFT finished it. No distortion of lower symmetry was looked for, except any that an order of spins or orbitals brings, so the crystal may be unstable against one.", "The hull is built from a list of measured and predicted phases of these elements, in the same method. Most of those were relaxed by a learned potential and then loosely by DFT, which in a few left the potential's cell as it was.", "The energies of the metals with a U, and of O₂, F₂ and Cl₂, each have a shift that is fitted to measured formation enthalpies.", "A label such as O1 counts that element's sites, in the structure's order.", "The formation energy is relative to double hcp La, Cr's fitted energy and O₂'s fitted energy.", "In our tests on oxides, the gap in r²SCAN with a U missed measured ones by 0.5 eV on average, and was about as often too wide as too narrow.", "r²SCAN+U can choose the wrong magnetic order, or give one to a crystal that really has none."], "values": {"formation_energy_eV_per_atom": -3.2, "energy_above_hull_meV_per_atom": 0, "band_gap_eV": 2.92, "gap_is_direct": false, "least_direct_gap_eV": 2.95, "density_g_per_cm3": 6.73, "volume_Å3_per_atom": 11.8, "magnetic_order": "antiferromagnetic", "kind_of_order_is_decided_in_this_method": true, "net_moment_μB_per_formula_unit": 0.0, "dimensions_of_bonding": 3, "is_polar": false, "nearest_neighbours_Å": {"Cr–O": 1.98, "La–O": 2.42}, "neighbours": {"La": "9 O at 2.42 to 2.96 Å [3 more O at 3.12 to 3.19 Å]", "Cr": "6 O at 1.98 Å [CrO₆ octahedron]", "O1": "2 Cr at 1.98 Å (158° apart) and 3 La (1 at 2.42, 1 at 2.59 and 1 at 2.96 Å)", "O2": "2 Cr at 1.98 Å (159° apart) and 3 La (1 at 2.45, 1 at 2.64 and 1 at 2.78 Å)"}, "shortest_distances_of_other_pairs_Å": {"La–Cr": 3.26, "La–La": 3.85, "Cr–Cr": 3.89}, "lowest_mixture_of_other_formulas": [{"formula": "Cr2O3", "space_group": "R-3c", "share_of_atoms": 0.5, "formation_energy_eV_per_atom": -2.375, "structure_is_from": "the Materials Project"}, {"formula": "La2O3", "space_group": "P-3m1", "share_of_atoms": 0.5, "formation_energy_eV_per_atom": -3.771, "structure_is_from": "the Materials Project"}], "energy_above_that_mixture_meV_per_atom": -127}, "measured": ["Measured at 298 K: a = 5.476 Å, b = 7.759 Å and c = 5.513 Å (Yang, Acta Crystallographica B, 2008; COD 2104121). The relaxed volume is 0.7% larger. In the measured cell, the relaxed fractional coordinates put every atom within 0.08 Å of its measured place.", "The measured enthalpy of formation is −3.184 eV per atom, converted from equilibria at 875 to 1,175 K, at 298 K, from a solid-state electrochemical cell, taken here to be of the form with space group Pnma (Jacob et al., Journal of the American Ceramic Society, 2013).", "The measured magnetic order is antiferromagnetic, in a G-type pattern, by neutron diffraction under pressure, on a powder (Zhou et al., Physical Review Letters, 2011).", "The measured ordered moment of its Cr atoms is 2.8 ± 0.2 μB (quoted by Ong et al., Physical Review B, 2008).", "The measured Néel temperature is about 290 K, from the magnetisation, on a polycrystal (Tiwari et al., arXiv:1403.3784, 2014).", "The measured bulk modulus is 188 GPa, at room temperature, by neutron diffraction under pressure, on a powder (Zhou et al., Physical Review Letters, 2011).", "The measured pressure of the first change of structure is about 5 GPa, to a rhombohedral structure, by neutron diffraction (quoted by Bull et al., Philosophical Transactions of the Royal Society A, 2023).", "A measured enthalpy of formation is usually for about 298 K, and from the elements in their standard states. It includes zero-point motion and the heat that the compound and its elements take up from 0 K, which a calculated formation energy leaves out.", "A real order can be non-collinear, or repeat over a longer distance than any of the few arrangements that are calculated.", "An ordered moment that is measured by neutrons includes the orbital part, and in an antiferromagnet is lowered by zero-point fluctuations of the spins, while a calculated one is the spin within a sphere.", "Measured: band gap 3.21 eV (powder).", "Measured: density 6.74 g/cm³ (perovskite).", "Measured: formation enthalpy -1536 kJ/mol (298.15 K, from solid-state cell emf measured at 875-1175 K).", "Measured: formation enthalpy -1536 kJ/mol, or -3.184 eV/atom (298.15 K, from solid-state cell emf measured at 875-1175 K).", "Measured: optical gap 3.4 eV (orthorhombic, optical measurement).", "Measured: volume 11.68 Å³/atom (11 K, diffraction).", "Measured: volume 11.71 Å³/atom (298 K, diffraction).", "Measured: volume 11.77 Å³/atom (diffraction)."], "structure": {"cell": {"a": 5.498, "b": 7.776, "c": 5.518}, "sites": [["La", "4c", 0.0242, 0.25, 0.4949], ["Cr", "4a", 0, 0, 0], ["O", "4c", 0.4902, 0.25, 0.5687], ["O", "8d", 0.222, 0.5366, 0.7223]], "relaxed_in": "r²SCAN+U (U = 1 eV on Cr)", "before_relaxation": {"source": "a measured one from the Crystallography Open Database", "space_group": "Pnma", "cell": {"a": 5.476, "b": 7.759, "c": 5.513}, "sites": [["La", "4c", 0.018, 0.25, 0.4971], ["Cr", "4a", 0, 0, 0], ["O", "4c", 0.4993, 0.25, 0.5594], ["O", "8d", 0.2312, 0.5376, 0.7249]]}}, "notes_on_the_results": {"notes": ["Through its 9 O, La shares faces with 2 Cr, edges with 6 La and 6 Cr, and corners with 6 La. Through its 6 O, Cr shares faces with 2 La, edges with 6 La, and corners with 6 Cr (Cr–O–Cr 158 to 159°).", "Another structure of this formula, one from the Materials Project in space group R-3c, lies 3 meV per atom above the crystal, which counts as a tie, and has nearly the same volume.", "The relaxed crystal is itself among the listed phases, one from the Materials Project, and the Materials Project or the COD lists a sample in its space group.", "Occupations of the d shells' natural orbitals, out of 1 for each spin, with U = 1 eV on Cr: Cr, majority 0.98 × 3, 0.30 × 2 and minority 0.24 × 2, 0.11 × 2, 0.10.", "The band gap is indirect, from the zone-boundary point k = (0.5, 0, 0.5) to Γ. The least direct gap lies at the zone-boundary point k = (0.5, 0, 0.5). Here k is in the reciprocal axes of the conventional cell."]}, "run_times": {"relaxation_and_ground_state": ["r²SCAN+U single point, 15 runs: from 9 s (20 atoms, 36 k-points, light settings) to 38 s (40 atoms, 16 k-points, spin-polarised, light settings) on 4 vCPUs (AMD EPYC), summing to 6.0 min.", "r²SCAN+U single point, 7 runs (spin-polarised): from 8 s (20 atoms, 36 k-points, light settings) to 14 s (20 atoms, 150 k-points) on 16 vCPUs (AMD EPYC), summing to 77 s.", "r²SCAN+U relaxation, 2 runs (20 atoms, 36 k-points, spin-polarised, 5 steps): 12 to 13 s each on 16 vCPUs (AMD EPYC).", "r²SCAN+U single point with band energies, 3 runs (20 atoms, 150 k-points, spin-polarised): from 13 s (bands at 10 k-points) to 28 s (bands at 92 k-points) on 16 vCPUs (AMD EPYC), summing to 57 s.", "Together these used 66 vCPU-minutes."]}}